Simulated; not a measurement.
{"formula": "BaCu2ZrS4", "space_group": "I222", "property": "Bader charges", "method": {"name": "r²SCAN, with Bader's analysis of the density", "program": "our DFT code", "known_error": "In our tests on over 100 crystals, our DFT code's and VASP's mean charges of an element differed by 0.01 e in the median, and by about 0.3 e at most, in perchlorates, where our DFT code's match a calculation with all the electrons."}, "notes": ["A Bader charge is not an oxidation state: in a salt it's usually smaller, and in an alloy it also counts how the atoms share the space.", "Our own script averages the atoms' charges, and gives any maximum of the density on a bond between two like atoms of a non-metal or metalloid to those atoms.", "The remaining notes are on the crystal's structure and ground state.", "r²SCAN puts Cu's and Ag's filled d levels too high, so such a compound's gap is typically 0.6 to 1.1 eV too narrow, and can close."], "structure": {"cell": {"a": 6.176, "b": 7.505, "c": 8.335}, "sites": [["Ba", "2a", 0, 0, 0], ["Cu", "4j", 0, 0.5, 0.1497], ["Zr", "2c", 0, 0, 0.5], ["S", "8k", 0.2252, 0.1794, 0.3236]], "relaxed_in": "r²SCAN", "starting_structure": "a calculated one from the Alexandria database"}, "values": {"mean_charges_e": {"Ba": 1.54, "Cu": 0.39, "Zr": 2.08, "S": -1.1}, "mean_basin_volumes_Å3": {"Ba": 27.5, "Cu": 16.1, "Zr": 14.4, "S": 29.4}}, "ground_state": {"method": "r²SCAN", "program": "our DFT code", "energy_above_hull_meV_per_atom": 93, "magnetic_order": "none"}, "run_times": {"this_property": ["Our DFT code, r²SCAN single point with Bader charges (8 atoms, 6×6×6 k-mesh): 23 s on 4 vCPUs (AMD EPYC)."]}}